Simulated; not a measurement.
{"formula": "Sr2Hf3O8", "space_group": "C2/m", "property": "point defect", "of": {"defect": "Nb on Hf's site", "site": ["Hf", "4h", 0, 0.2629, 0.5]}, "method": {"name": "HSE06 supercell at one k-point, with the atoms held where r²SCAN left them after a search in PBEsol, and corrected for its size", "program": "VASP 6.6.1, with our DFT code for the band gap and the permittivities, and pydefect 0.10.1 for the correction"}, "notes": ["Where Nb has a partly filled d or f shell, its levels are less sure, since its structures and spins come from semilocal functionals, and a hybrid too can misplace such a shell.", "Each charge's spin was chosen at a k-point that splits degenerate levels, and in PBEsol unless another came close there, so a higher one may be the true one. Only the nearest neighbours are listed, so longer bonds may be left out.", "The remaining notes are on the crystal's structure and ground state.", "The gap in r²SCAN is typically 20 to 30% too narrow, by our tests."], "caution": "Some of these results are doubtful; see the notes after them.", "values": {"host_band_gap_eV": 5.95, "stable_charges": [1, 0, -1, -2], "transition_levels": [{"charges": "+1/0", "above_valence_band_eV": 3.91, "below_conduction_band_eV": 2.04}, {"charges": "0/-1", "above_valence_band_eV": 4.78, "below_conduction_band_eV": 1.17}, {"charges": "-1/-2", "above_valence_band_eV": 5.57, "below_conduction_band_eV": 0.38}]}, "structure": {"cell": {"a": 11.859, "b": 6.515, "c": 5.451, "beta": 110.71}, "sites": [["Sr", "4i", 0.2798, 0, 0.8409], ["Hf", "2a", 0, 0, 0], ["Hf", "4h", 0, 0.2629, 0.5], ["O", "4i", 0.0961, 0, 0.4071], ["O", "4i", 0.3969, 0, 0.5445], ["O", "8j", 0.1027, 0.2169, 0.8912]], "relaxed_in": "r²SCAN", "starting_structure": "a calculated one from the Alexandria database"}, "ground_state": {"method": "r²SCAN", "program": "our DFT code", "energy_above_hull_meV_per_atom": 69, "magnetic_order": "none"}, "notes_on_the_results": {"notes": ["Charges from +1 to −3 were calculated, in a supercell of 65 atoms whose images lie 9.9 Å apart. There, at one mean-value k-point, away from Γ, VASP relaxed 24 defect structures with PBEsol, and then, with r²SCAN, the best at each charge that the defect held. A relaxation stops, often at its first step in the second functional, once it is predicted to gain under 4 meV more in the first or 8 meV in the second, and that gain is counted. One that runs out of steps may have up to 50 meV left. The size correction (after Kumagai and Oba) uses a static permittivity of 9.4 to 17.6 by axis. Of two sites it is on the one that is lowest at a charge of +1, by 0.09 eV in PBEsol. Its other charges were started only there, and on another site its levels may differ.", "VASP then ran HSE06 on five of the defect's structures and on the perfect cell, with the atoms held. Those are the states that were stable in r²SCAN or might become so, with any other spin that lay lowest in PBEsol but that neither of the two could hold, and the hybrid hasn't tested any other charge. The valence-band top is the perfect cell's highest level, moved by r²SCAN's step from its k-point to the true top, and the gap of 6.0 eV is HSE06's by our DFT code. These values leave out spin–orbit coupling, which hardly changes the ground state's gap.", "As the Fermi level rises through the gap, the defect's charge goes from +1 to 0, then −1, then −2. (+1/0) lies 3.91 eV above the valence-band top and 2.04 eV below the conduction-band bottom. (0/−1) lies 4.78 eV above the valence-band top and 1.17 eV below the conduction-band bottom. (−1/−2) lies 5.57 eV above the valence-band top and 0.38 eV below the conduction-band bottom.", "Counting from the valence-band top, the study from r²SCAN's energies, in the same gap, has (+1/0) at 4.00 eV; (0/−1) at 4.77 eV; (−1/−2) at 5.48 eV.", "At a charge of +1, it has 6 O at 1.95 to 2.18 Å, where Hf had 6 O at 2.04 to 2.21 Å. At a charge of 0, with one unpaired electron and 86% of the atoms' spin on one Nb, it has 6 O at 2.00 to 2.30 Å, where Hf had 6 O at 2.04 to 2.21 Å. At a charge of −1, with two unpaired electrons and 89% of the atoms' spin on one Nb, it has 6 O at 2.12 to 2.33 Å, where Hf had 6 O at 2.04 to 2.21 Å. At a charge of −2, with three unpaired electrons and 87% of the atoms' spin on one Nb, it has 6 O at 2.25 to 2.35 Å, where Hf had 6 O at 2.04 to 2.21 Å.", "In the study in r²SCAN, the last electron at a charge of −2 is bound hardly more deeply, if at all, than one that traps itself in the perfect crystal, which gains 0.34 eV with its self-interaction avoided. So it may belong or pass to the host, and that charge may not be stable. HSE06 often makes so wide a gap too narrow, by a few tenths of an eV or, in the widest, by over 2 eV, so levels may lie further from one edge or both than is given, and one just inside the true gap may be missed."], "on_the_method": {"known_error": "Twenty donors' levels were 0.13 eV from measured ones on average, but the eight deeper than 0.1 eV were 0.3 off and the worst 1.2."}}, "run_times": {"this_property": ["Our DFT code, r²SCAN single point (13 atoms, 48 k-points): 8 s on 4 vCPUs (Intel Xeon 6975P-C).", "Our DFT code, HSE06 single point with band energies (13 atoms, 30 k-points, bands at 5 k-points): 40 s on 16 vCPUs (AMD EPYC).", "Our DFT code, r²SCAN single point with band energies (13 atoms, 135 k-points, bands at 4 k-points): 20 s on 4 vCPUs (Intel Xeon 6975P-C).", "Our DFT code, r²SCAN DFPT Γ-point phonons, permittivity and Born charges with their ground state (13 atoms, 48 k-points, further k-points of its own for the field's response): 5 s on one H100 GPU.", "pydefect, finite-size charge corrections, 30 runs: 2 to 3 s each on 4 vCPUs (AMD EPYC), summing to 78 s.", "Its runs, timed or not, include those on the perfect crystal, and the semilocal search for the defect's structures."]}}